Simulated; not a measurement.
{"formula": "Li3YNp2Se6", "space_group": "C2/m", "property": "effective masses", "method": {"name": "r²SCAN without spin–orbit coupling or phonons, as the bare bands' conductivity masses, averaged over each edge's carriers at 300 K", "program": "The DFT code and BoltzTraP2 26.3.1", "known_error": "We have no test on magnets or on f bands, whose masses depend strongly on the functional."}, "notes": ["A carrier's mass is the harmonic mean over directions.", "The distance to the next band is the least at one k-point, among the states within 0.1 eV of the edge.", "A density-of-states mass is that of one band with both spins which would hold as many carriers.", "Spin–orbit coupling splits a degenerate valence top, and can make the holes' density-of-states mass lighter.", "The moments are held in their order, which a real crystal may have lost at 300 K. Another order, even of nearly the same energy, can halve or double a heavy mass.", "In reality an actinide's 5f bands are much changed by spin–orbit coupling and by correlation, which are left out, so the figures for any edge that is made of them are only a rough guide.", "Coordinates of k are in the reciprocal axes of the conventional cell.", "The remaining notes are on the crystal's structure and ground state.", "A partly filled 5f shell has several states in r²SCAN, and a calculation can end in one that is up to 0.1 eV per atom above the lowest, with another gap and another ranking of the magnetic orders.", "The ground state's moments on neptunium are the spins alone, without the orbital moments that spin–orbit coupling brings. The real moments on neptunium, and their order, may be quite different, or they may vanish.", "r²SCAN puts the filled 5f levels of neptunium too high and the empty ones too low, so the real gap may be much wider than r²SCAN's.", "With spin–orbit coupling a gap in r²SCAN is usually too narrow, so it needn't be nearer the real one than the gap without.", "r²SCAN can choose the wrong magnetic order, or give one to a crystal that really has none."], "caution": "Some of these results are doubtful; see the notes after them.", "structure": {"cell": {"a": 7.191, "b": 12.459, "c": 6.91, "beta": 110.24}, "sites": [["Li", "2a", 0, 0, 0], ["Li", "4g", 0, 0.3364, 0], ["Y", "2d", 0, 0.5, 0.5], ["Np", "4h", 0, 0.167, 0.5], ["Se", "4i", 0.2578, 0, 0.7536], ["Se", "8j", 0.2519, 0.1631, 0.2449]], "relaxed_in": "r²SCAN", "starting_structure": "a calculated one from the Alexandria database"}, "values": {"electron_mass_mₑ": 0.37, "electron_masses_by_direction_mₑ": {"along a": 0.32, "along b": 0.32, "normal to the ab plane": 0.58}, "electron_density_of_states_mass_mₑ": 0.64, "effective_density_of_conduction_states_at_300_K_per_cm3": 1.3e+19, "conduction_bottom_at": "zone-boundary point k = (0.5, 0.5, −0.5)", "distance_to_the_next_conduction_band_of_its_spin_eV": 0.47, "distance_to_the_conduction_bottom_of_the_other_spin_eV": 0.41, "hole_mass_mₑ": 0.93, "hole_masses_by_direction_mₑ": {"along b": 0.63, "along a": 0.66, "normal to the ab plane": 8.7}, "hole_density_of_states_mass_mₑ": 1.8, "effective_density_of_valence_states_at_300_K_per_cm3": 5.9e+19, "valence_top_at": "Γ", "distance_to_the_next_valence_band_of_its_spin_eV": 0.0, "distance_to_the_valence_top_of_the_other_spin_eV": 1.54}, "ground_state": {"method": "r²SCAN", "program": "dft", "energy_above_hull_meV_per_atom": 11, "magnetic_order": "ferromagnetic"}, "notes_on_the_results": {"notes": ["Two bands of one spin meet at the valence top, to within 5 meV.", "The gap of these bands, 0.59 eV, is well under HSE06's, 1.23, so their edges may be other states than the real ones, or have other shapes.", "The remaining notes are on the crystal's structure and ground state.", "The gap depends on the magnetic order: on the k-points of the final runs in r²SCAN, an order with opposed spins at +1.2 meV per Np has a gap about 0.4 eV wider than the given order's."]}, "run_times": {"this_property": ["r²SCAN single point with band energies, 6 runs (12 atoms, 180 k-points, spin-polarised): from 48 s (bands at 64 k-points) to 1.8 min (bands at 267 k-points) on 16 vCPUs (Intel Xeon), summing to 9.0 min.", "BoltzTraP2, band interpolation and Boltzmann transport (12 atoms, 7 bands, 719 irreducible k-points): 35 s on 4 vCPUs (AMD EPYC).", "Together these used 2.4 vCPU-hours."]}}